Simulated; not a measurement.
{"formula": "Er2Fe2Si2C", "space_group": "C2/m", "property": "surface energy and work function", "of": {"face": "(0 0 1)", "termination": "Si, with Fe at 0.47 Å beneath it as cut"}, "method": {"name": "r²SCAN on a slab", "program": "our DFT code", "known_error": "In our r²SCAN tests on four faces of Fe and Ni, work functions were 0.25 to 1.0 eV too low, and Fe's mean surface energy matched measurement; other magnets' are untested."}, "notes": ["The slab was started in the crystal's magnetic order, and no other was tried at the face.", "The surface stress is rough: in our test on one face of a metal, it went from 0.8 to 1.9 N/m with the mesh and the thickness.", "The moments are sizes, for each element's outermost atoms, however deep those lie. Each is within a sphere whose radius is about 0.4 of its atom's shortest bond, so a change in that bond at the face changes the value by that alone.", "The slab is bare and stoichiometric. A learned potential (PET-OMat) chose its cut and starting positions, from which r²SCAN relaxed it. A reconstruction may have been missed, and no other thickness was tried.", "The remaining notes are on the crystal's structure and ground state.", "Er is calculated as trivalent, with its 4f electrons held in the core, so their moment and levels are left out. Its PAW file is pslibrary's, regenerated with an added f projector that was set by agreement with VASP.", "r²SCAN can give a metal moments that are too large, or that the real one lacks, and can choose the wrong order."], "caution": "The crystal's structure or ground state is in some doubt; see the notes after the results.", "values": {"surface_energy_J_per_m2": 1.99, "work_function_eV": 4.92, "tensile_surface_stress_averaged_over_directions_N_per_m": 0.4, "outer_atoms_move_out_from_slab_middle_A": {"Si": 0.04}, "moment_within_spheres_of_topmost_atoms_μB": {"Fe": 1.58}, "their_moment_within_spheres_in_the_crystal_μB": {"Fe": 1.36}}, "structure": {"cell": {"a": 10.488, "b": 3.898, "c": 6.713, "beta": 129.24}, "sites": [["Er", "4i", 0.4414, 0, 0.1746], ["Fe", "4i", 0.202, 0, 0.3046], ["Si", "4i", 0.1572, 0, 0.6046], ["C", "2a", 0, 0, 0]], "relaxed_in": "r²SCAN", "starting_structure": "a calculated one from the Materials Project", "slab": {"atoms": 28, "thickness_A": 10.4, "surface_cell": {"a": 5.6, "b": 7.8, "gamma": 69.6}}}, "ground_state": {"method": "r²SCAN", "program": "our DFT code", "energy_above_hull_meV_per_atom": 0, "magnetic_order_without_4f_moments": "antiferromagnetic"}, "notes_on_the_results": {"notes": ["The cut breaks 19.6 Er–Si (3.00 Å), 9.8 Er–Fe (3.11 Å), 9.8 Fe–Fe (2.87 to 2.91 Å), 9.8 Fe–Si (2.34 Å) and 4.9 Si–Si (2.64 Å) bonds per nm², for the two new faces together.", "The remaining notes are on the crystal's structure and ground state.", "In its magnetic order, a distortion shifts atoms by up to 0.01 Å, which is averaged out in the structure that is given."]}, "run_times": {"this_property": ["The learned potential PET-OMat, first guess at the structure, which DFT may not use (14 atoms): 7 s on 4 vCPUs (Intel Xeon).", "The learned potential PET-OMat, screening and relaxations of candidate slabs, 4 runs: from 60 s (at most 96 atoms, 1 face) to 3.1 min (at most 96 atoms, 14 faces) on 16 vCPUs (AMD EPYC), summing to 6.9 min.", "Our DFT code, r²SCAN relaxation in a fixed cell, 5 runs (spin-polarised, cell with vacuum): from 61 s (28 atoms, 35 k-points, 5 steps) to 12 min (84 atoms, 15 k-points, 9 steps) on 16 vCPUs (AMD EPYC), summing to 22 min.", "Our DFT code, r²SCAN single point, 9 runs (spin-polarised): from 80 s (14 atoms, 910 k-points) to 23 min (84 atoms, 35 k-points, cell with vacuum) on 16 vCPUs (AMD EPYC), summing to 46 min.", "Together these used 20 vCPU-hours.", "These runs were for 5 cuts of its faces together."]}}